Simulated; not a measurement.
{"formula": "Zr2Ni2Ga", "space_group": "Immm", "property": "relaxed structure and formation energy", "method": {"name": "r²SCAN", "program": "dft", "known_error": "On alloys and other crystals with few anions or none in our tests, it missed measured formation enthalpies by 0.05 eV per atom and volumes by 1.5% on average. Its competing phases and elements may have used any of our builds. Put on one zero, their energies agreed within 0.13 meV per atom in nine of ten, but about one magnetic run in fifty ended in another state."}, "notes": ["A learned potential took the relaxation's first steps, and DFT finished it. No distortion of lower symmetry was looked for, except any that an order of spins or orbitals brings, so the crystal may be unstable against one.", "The hull is built from a list of measured and predicted phases of these elements, in the same method. Most of those were relaxed by a learned potential and then loosely by DFT, which in a few left the potential's cell as it was.", "In our tests the cohesive energies of 22 transition metals missed by 0.4 eV per atom on average, and a compound carries its elements' errors in proportion.", "The states at the Fermi level are averaged over about 0.1 eV.", "The formation energy is relative to ω-Zr (lower in r²SCAN than its usual form), ferromagnetic fcc Ni and α-Ga."], "caution": "Some of these results are doubtful; see the notes after them.", "values": {"formation_energy_eV_per_atom": -0.557, "energy_above_hull_meV_per_atom": 40, "cohesive_energy_eV_per_atom": 5.26, "band_gap_eV": 0.0, "states_at_fermi_level_per_eV_per_atom": 0.7, "unenhanced_sommerfeld_coefficient_mJ_per_K2_per_mol_of_atoms": 1.66, "density_g_per_cm3": 7.69, "volume_Å3_per_atom": 15.95, "magnetic_order": "none", "dimensions_of_bonding": 3, "is_polar": false, "nearest_neighbours_Å": {"Ni–Ni": 2.37, "Ni–Ga": 2.42, "Zr–Ni": 2.71}, "neighbours": {"Zr": "6 Ni (2 at 2.71 and 4 at 2.80 Å), 4 Ga (2 at 3.03 and 2 at 3.05 Å) and 5 Zr (1 at 3.18 and 4 at 3.33 Å)", "Ni": "2 Ni at 2.37 and 2.78 Å, 2 Ga at 2.42 Å and 6 Zr (2 at 2.71 and 4 at 2.80 Å)", "Ga": "4 Ni at 2.42 Å and 8 Zr (4 at 3.03 and 4 at 3.05 Å) [icosahedron]"}, "shortest_distances_of_other_pairs_Å": {"Ga–Ga": 3.96}, "lowest_mixture_of_other_formulas": [{"formula": "ZrNiGa", "space_group": "P-62m", "share_of_atoms": 0.6, "formation_energy_eV_per_atom": -0.691, "structure_is_from": "the Materials Project"}, {"formula": "ZrNi", "space_group": "Cmcm", "share_of_atoms": 0.4, "formation_energy_eV_per_atom": -0.456, "structure_is_from": "the Materials Project"}], "energy_above_that_mixture_meV_per_atom": 40}, "structure": {"cell": {"a": 3.957, "b": 5.147, "c": 7.831}, "sites": [["Zr", "4i", 0, 0, 0.2969], ["Ni", "4g", 0, 0.27, 0], ["Ga", "2b", 0, 0.5, 0.5]], "relaxed_in": "r²SCAN", "before_relaxation": {"source": "a calculated one from the Alexandria database", "space_group": "Immm", "cell": {"a": 3.988, "b": 5.213, "c": 7.851}, "sites": [["Zr", "4i", 0, 0, 0.2962], ["Ni", "4g", 0, 0.2716, 0], ["Ga", "2b", 0, 0.5, 0.5]]}}, "notes_on_the_results": {"notes": ["Another structure of this formula, one built by analogy with a form of Zr₂Ni₂In, in space group P4/mbm, lies 15 meV per atom below the crystal. That structure has a formation energy of −0.572 eV per atom and 16.1 Å³ per atom, and is listed with 10 atoms in its primitive cell. On its own mesh of k-points, that structure's gap is zero in r²SCAN.", "No lower state came from starting with parallel or opposed spins."]}, "run_times": {"relaxation_and_ground_state": ["The learned potential PET-OMat, first guess at the structure, which DFT may not use (5 atoms): 8 s on 4 vCPUs (Intel Xeon).", "r²SCAN single point, 10 runs: from 9 s (5 atoms, 128 k-points, spin-polarised) to 33 s (10 atoms, 270 k-points, spin-polarised, light settings) on 4 vCPUs (Intel Xeon), summing to 3.0 min.", "r²SCAN single point, 2 runs (10 atoms, 288 k-points, spin-polarised, light settings): 13 to 19 s each on 16 vCPUs (Intel Xeon).", "r²SCAN relaxation (5 atoms, 576 k-points, 6 steps): 24 s on 4 vCPUs (Intel Xeon).", "r²SCAN single point with band energies (5 atoms, 576 k-points, bands at 514 k-points): 6 s on 16 vCPUs (Intel Xeon).", "Together these used 24 vCPU-minutes."]}}